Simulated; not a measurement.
{"formula": "MgFeScO4", "space_group": "Imma", "property": "orbital make-up of the electronic states", "method": {"name": "r²SCAN+U (U = 2.5 eV on Fe), with Löwdin's projections of the states", "program": "our DFT code", "known_error": "In our tests on eleven compounds of Cr to Ni, VASP's U, which acts on other orbitals than our DFT code's, gave the d states 1 to 9 points more of the valence edge, in one made the lowest empty state another band's, and moved the d states' centre up by up to 0.4 eV and the anion's p down by up to 0.6 in the five where those were compared, while another choice of orbitals often changes a share by 10 to 60% of itself."}, "notes": ["Our DFT code projects the states on free atoms' orbitals, made orthogonal by Löwdin's method, and our own script averages over energy, so counts and shares are approximate.", "A shell's centre is the mean energy of the middle 80% of its filled states, over all its element's atoms, and its marks are the means around their 10% and 90% points. Its count includes its share of the bonds, so a formally empty shell has one too.", "What a shell has below the lowest energy that is counted, as in the 2s bands of N, O and F, is left out, so its count can be short.", "Energies are from the valence-band top, and states are counted down to −12 eV. A shell may have gaps between its marks, so its centre is a mean and needn't be a level. Weight in a distant band can pull a mark far out, and the centre too.", "The U lowers the filled states of the shell that it acts on and raises the empty ones, so these figures depend on its size.", "The shares of the highest filled and the lowest empty state are means over any states that are degenerate with them. Those within 0.3 eV can differ, since a flatter band nearby can outweigh that state.", "The rest of the states lies in shells that aren't named, such as most elements' outer s, or in no orbital, as between the atoms. Most metals' empty p shells aren't projected on, so their neighbours' counts and shares take in part of that weight.", "The d shell of Sc is wide enough to take in part of the neighbours' states, so its weight in the filled states can be too high.", "The remaining notes are on the crystal's structure and ground state.", "In our tests on oxides, the gap in r²SCAN with a U missed measured ones by 0.5 eV on average, and was about as often too wide as too narrow.", "r²SCAN+U can choose the wrong magnetic order, or give one to a crystal that really has none."], "values": {"filled_shells": {"Fe 3d": {"electrons_per_atom": 5.7, "centre_eV": -5.1, "lower_mark_eV": -6.1, "upper_mark_eV": -1.3}, "Sc 3d": {"electrons_per_atom": 1.2, "centre_eV": -2.53, "lower_mark_eV": -4.3, "upper_mark_eV": -1.0}, "O 2p": {"electrons_per_atom": 5.2, "centre_eV": -1.92, "lower_mark_eV": -4.0, "upper_mark_eV": -0.4}}, "shares_within_0.3_eV_of_the_valence_band_top_percent": {"O 2p": 87, "Fe 3d": 10, "Sc 3d": 2, "the rest": 2}, "shares_within_0.3_eV_of_the_conduction_band_bottom_percent": {"Fe 3d": 84, "O 2p": 10, "Sc 3d": 4, "the rest": 2}, "shares_of_the_highest_filled_state_percent": {"O 2p": 88, "Fe 3d": 9, "Sc 3d": 1, "the rest": 2}, "shares_of_the_lowest_empty_state_percent": {"Fe 3d": 84, "Sc 3d": 7, "O 2p": 7, "the rest": 2}}, "structure": {"cell": {"a": 5.992, "b": 6.113, "c": 8.516}, "sites": [["Mg", "4c", 0.25, 0.25, 0.25], ["Fe", "4e", 0, 0.25, 0.6292], ["Sc", "4a", 0, 0, 0], ["O", "8h", 0, 0.0095, 0.2456], ["O", "8i", 0.2401, 0.25, 0.0045]], "relaxed_in": "r²SCAN+U (U = 2.5 eV on Fe)", "starting_structure": "a calculated one from the Alexandria database"}, "ground_state": {"method": "r²SCAN+U", "program": "our DFT code", "energy_above_hull_meV_per_atom": 48, "magnetic_order": "antiferromagnetic"}, "run_times": {"this_property": ["Our DFT code, r²SCAN+U single point with density of states (28 atoms, 60 k-points, 630-point k-mesh for the density of states, spin-polarised): 89 s on 16 vCPUs (AMD EPYC)."]}}